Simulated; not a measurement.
{"formula": "K2CAsPO7", "space_group": "P2_1/m", "property": "electric field gradients and quadrupole couplings", "method": {"name": "r²SCAN", "program": "dft", "known_error": "In our tests on 74 crystals, 83 quadrupole couplings of various elements lay typically 10% from the measured ones, and within 25% four times in five, though small ones can be far off."}, "notes": ["The gradients are for atoms at rest. Vzz is the tensor's principal value of largest size. A coupling is the size of eQVzz/h, for the isotope's tabulated quadrupole moment Q (Stone, IAEA, INDC(NDS)-0833, 2021). A site's number counts its element's sites in the structure's order.", "The remaining notes are on the crystal's structure and ground state.", "The gap in r²SCAN is typically 20 to 30% too narrow, by our tests."], "caution": "Some of these results are doubtful; see the notes after them.", "structure": {"cell": {"a": 6.183, "b": 6.698, "c": 9.809, "beta": 96.39}, "sites": [["K", "4f", 0.2191, 0.0081, 0.2708], ["C", "2e", 0.2464, 0.25, 0.6053], ["As", "2e", 0.3591, 0.25, 0.8709], ["P", "2e", 0.7174, 0.25, 0.096], ["O", "2e", 0.0721, 0.25, 0.661], ["O", "2e", 0.2721, 0.25, 0.4823], ["O", "2e", 0.4337, 0.25, 0.6964], ["O", "2e", 0.65, 0.25, 0.9311], ["O", "2e", 0.9601, 0.25, 0.1182], ["O", "4f", 0.3943, 0.565, 0.8489]], "relaxed_in": "r²SCAN", "starting_structure": "a calculated one from the Materials Project"}, "values": {"sites": {"K": {"Vzz_1e21_V_per_m2": 1.69, "asymmetry": 0.66, "isotope": "39K", "quadrupole_coupling_size_MHz": 2.47, "highest_NQR_line_MHz": 1.32}, "C": {"Vzz_1e21_V_per_m2": -2.78, "asymmetry": 0.79}, "As": {"Vzz_1e21_V_per_m2": -26.8, "asymmetry": 0.47, "Vzz_axis": "at 37° to its shortest bond (to O)", "isotope": "75As", "quadrupole_coupling_size_MHz": 202, "highest_NQR_line_MHz": 105}, "P": {"Vzz_1e21_V_per_m2": 5.03, "asymmetry": 0.78}, "O1": {"Vzz_1e21_V_per_m2": 11.2, "asymmetry": 0.93, "isotope": "17O", "quadrupole_coupling_size_MHz": 6.95, "highest_NQR_line_MHz": 1.86}, "O2": {"Vzz_1e21_V_per_m2": -12.7, "asymmetry": 0.7, "isotope": "17O", "quadrupole_coupling_size_MHz": 7.89, "highest_NQR_line_MHz": 2.19}, "O3": {"Vzz_1e21_V_per_m2": 13.1, "asymmetry": 0.71, "isotope": "17O", "quadrupole_coupling_size_MHz": 8.08, "highest_NQR_line_MHz": 2.24}, "O4": {"Vzz_1e21_V_per_m2": 11.2, "asymmetry": 0.91, "isotope": "17O", "quadrupole_coupling_size_MHz": 6.96, "highest_NQR_line_MHz": 1.87}, "O5": {"Vzz_1e21_V_per_m2": 7.76, "asymmetry": 0.12, "isotope": "17O", "quadrupole_coupling_size_MHz": 4.8, "highest_NQR_line_MHz": 1.44}, "O6": {"Vzz_1e21_V_per_m2": 10.1, "asymmetry": 0.38, "isotope": "17O", "quadrupole_coupling_size_MHz": 6.26, "highest_NQR_line_MHz": 1.83}}}, "ground_state": {"method": "r²SCAN", "program": "dft", "energy_above_hull_meV_per_atom": 34, "magnetic_order": "none"}, "notes_on_the_results": {"notes": ["By Löwdin's projections, As's p orbital along the axis of Vzz holds 0.86 electrons, and the two across it 0.56 each on average. These counts move charge from anions to cations, so they compare only between sites with like neighbours, and to about 0.03 electron. In our tests such counts followed large changes of a gradient, but not always those of about 10%.", "Where the asymmetry is near 1, Vzz's sign and axis say little.", "The remaining notes are on the crystal's structure and ground state.", "The crystal's relaxation moved far from the starting structure."]}, "run_times": {"this_property": ["r²SCAN single point with electric field gradients (24 atoms, 90 k-points): 18 s on 16 vCPUs (Intel Xeon).", "r²SCAN single point (24 atoms, 90 k-points): 17 s on 16 vCPUs (Intel Xeon).", "Together these used 9.3 vCPU-minutes."]}}